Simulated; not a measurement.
{"material": "Mo(110) on TaN-ended Ta₂N(10−11) (ε-Fe₂N structure)", "family": "metal films on conducting carbides and nitrides", "design": {"metal": "Mo(110)", "substrate": "Ta2N(10-11):TaN"}, "interface": "Mo(110) on TaN-ended Ta₂N(10−11) (ε-Fe₂N structure)", "metal_structure": "bcc", "model": "A clean film on a clean face, at 0 K. It is strained to a common cell with at least six of its atoms to a layer, and never to a smaller one or a multiple of that, even where the two lattices match, so it usually meets the face at many different sites. The work of adhesion is the work to part them, or twice the metal's surface energy if that is less. The contact angle follows from it by the Young–Dupré equation.", "method": "r²SCAN+rVV10 with PAW at 450 eV, in the DFT code. The learned potential PET-MAD searched for the face's reconstruction and the film's placing, and DFT relaxed the lowest that it found, with the ceramic's lower half held and the film's outer layers rigid. There is no dipole correction. Each material's crystal and surface energy, and an insulator's band edges, were calculated once beforehand, and aren't among this design's timed runs.", "check_against_measurements": {"summary": "The work of adhesion was compared with published wetting, mostly read at second hand (Samsonov 1980, Xiao 1996, Nicholas 1998, Frage 2002, and others). Nearly all is of liquid drops, whose works were divided by 0.78, the median ratio of the liquids' measured tensions to the calculated surface energies. Only six pairs on these crystals were scored, too few for a verdict. Changes between Ag, Cu, Co and Ni on TiN were 0.89 J/m² off, against 1.68 for predicting none. The one change of substrate was 2.7 J/m² off, against a single doubtful angle for Co on ZrN, so the least change is supported only for a change of metal. On TiN and TiC, Ag, Cu, Co and Sn came out 0.5 to 1.2 J/m² too high. Pairs that reacted in the laboratory or were disputed were left out, though some are allowed here, such as Co on TiC. The angle was not scored, and the height is unchecked. Those six are all on the rock salt structure. Two that were found later, Cu on Mo₂C and Ag on Ti₂SnC, were missed by 0.1 and 0.2 J/m². The second was calculated to wet fully, so its value is just twice silver's surface energy. The other structures are unchecked, as are films of Sb, Bi and compounds.", "properties": {"work of adhesion": {"bar": "missed, with an error in a change of 1.30 J/m² where at most 0.45 was allowed, on 4 independent changes where 8 were needed", "least_change_taken_as_resolved": "1.5 J/m²"}}}, "warnings": ["This face's ending names its highest atoms, or an ionic crystal's highest cation, which needn't make up its whole outer plane."], "work_of_adhesion_J_per_m2": 3.71, "work_to_part_J_per_m2": 3.71, "work_to_part_before_sides_relax_J_per_m2": 4.35, "work_to_part_by_PET_MAD_J_per_m2": 3.16, "contact_angle_degrees": 84, "metal_surface_energy_J_per_m2": 3.37, "ceramic_surface_energy_mean_of_both_faces_J_per_m2": 3.28, "first_layer_above_highest_ceramic_atom_angstrom": 1.67, "first_layer_to_nearest_ceramic_atom": {"Mo–Ta": {"least_angstrom": 2.55, "mean_angstrom": 2.81}, "Mo–N": {"least_angstrom": 2.13, "mean_angstrom": 2.74}}, "in_the_top_angstrom_of_a_cell_of_the_bare_face": "2 N and 2 Ta", "area_angstrom2": 70.9, "film_principal_strains": [0.0604, -0.0429], "angle_as_laid_between_film_shortest_in_plane_bond_and_face_shortest_repeat_degrees": 0.0, "k_mesh": [5, 2, 1], "crystals": ["Ta₂N is indexed in P-31m, with a = 5.279 Å, c = 4.921 Å, as DFT relaxed it. It started from the Materials Project's entry mp-1079438, which PET-MAD relaxed first."], "structure_relaxed_by_PET_MAD": {"cell_angstrom": [[1.931, 4.913, 0.0], [-12.503, 4.913, 0.0], [0.0, 0.0, 28.688]], "elements": ["Ta", "Ta", "Ta", "Ta", "Ta", "Ta", "N", "N", "Ta", "Ta", "N", "N", "Ta", "Ta", "N", "N", "Ta", "Ta", "Ta", "Ta", "Ta", "Ta", "Ta", "Ta", "N", "N", "Ta", "Ta", "N", "N", "Ta", "Ta", "N", "N", "Ta", "Ta", "Ta", "Ta", "Ta", "Ta", "Ta", "Ta", "N", "N", "Ta", "Ta", "N", "N", "Ta", "Ta", "N", "N", "Ta", "Ta", "Mo", "Mo", "Mo", "Mo", "Mo", "Mo", "Mo", "Mo", "Mo", "Mo", "Mo", "Mo", "Mo", "Mo", "Mo", "Mo", "Mo", "Mo", "Mo", "Mo", "Mo", "Mo", "Mo", "Mo", "Mo", "Mo", "Mo", "Mo", "Mo", "Mo", "Mo", "Mo", "Mo", "Mo", "Mo", "Mo", "Mo", "Mo", "Mo", "Mo"], "positions_angstrom": [[-0.209, 1.63, 5.5], [-5.495, 6.543, 5.5], [-2.83, 2.124, 5.998], [-8.116, 7.037, 5.998], [-5.138, 3.947, 6.497], [-10.424, 8.86, 6.497], [-3.08, 4.065, 6.634], [-10.296, 4.065, 6.634], [-0.985, 4.128, 6.986], [-8.202, 4.128, 6.986], [0.511, 2.659, 7.172], [-6.705, 2.659, 7.172], [-3.323, 6.01, 7.468], [-10.539, 6.01, 7.468], [-1.179, 6.126, 7.834], [-8.396, 6.126, 7.834], [-0.962, 1.324, 8.128], [-6.248, 6.237, 8.128], [-3.303, 3.172, 8.697], [-8.588, 8.086, 8.697], [0.963, 3.393, 9.16], [-6.253, 3.393, 9.16], [-1.378, 5.267, 9.782], [-8.595, 5.267, 9.782], [-1.171, 0.46, 10.05], [-6.457, 5.374, 10.05], [-4.316, 5.475, 10.294], [-11.524, 5.462, 10.338], [-2.828, 3.954, 10.62], [-10.049, 3.953, 10.675], [-1.353, 2.422, 10.98], [-6.648, 7.348, 10.985], [0.779, 2.482, 11.193], [-4.513, 7.412, 11.158], [-4.329, 2.619, 11.375], [-9.6, 7.515, 11.442], [0.62, 4.46, 11.979], [-6.616, 4.485, 11.949], [-2.51, 4.726, 12.573], [-9.735, 4.715, 12.674], [0.541, 1.59, 13.273], [-4.715, 6.513, 13.184], [-2.593, 6.695, 13.325], [-9.808, 6.672, 13.392], [-2.457, 1.724, 13.711], [-7.733, 6.656, 13.933], [1.009, 5.192, 14.027], [-6.119, 5.197, 13.888], [-4.684, 3.676, 14.217], [-10.073, 8.576, 14.233], [-2.62, 3.716, 14.465], [-7.941, 8.601, 14.821], [-0.585, 3.87, 14.488], [-7.665, 3.848, 14.42], [-18.065, 15.256, 16.722], [-15.286, 15.24, 16.63], [-19.097, 12.773, 16.678], [-16.273, 12.752, 16.599], [-13.314, 12.775, 16.474], [-10.162, 12.675, 16.602], [-12.306, 15.281, 16.537], [-11.259, 10.357, 16.288], [-20.81, 15.201, 16.297], [-19.874, 17.651, 16.637], [-19.049, 16.445, 18.79], [-16.128, 16.429, 18.809], [-20.018, 14.026, 18.779], [-17.124, 13.968, 18.802], [-14.23, 13.989, 18.7], [-11.309, 14.022, 18.665], [-15.164, 11.53, 18.719], [-12.268, 11.547, 18.668], [-9.396, 11.536, 18.71], [-10.354, 9.123, 18.697], [-18.063, 15.221, 20.965], [-15.177, 15.221, 20.965], [-19.029, 12.765, 20.965], [-16.142, 12.765, 20.965], [-13.255, 12.765, 20.965], [-10.369, 12.765, 20.965], [-12.29, 15.221, 20.965], [-11.334, 10.308, 20.965], [-20.95, 15.221, 20.965], [-19.985, 17.678, 20.965], [-19.024, 16.45, 23.188], [-16.137, 16.45, 23.188], [-19.989, 13.993, 23.188], [-17.103, 13.993, 23.188], [-14.216, 13.993, 23.188], [-11.329, 13.993, 23.188], [-15.181, 11.536, 23.188], [-12.295, 11.536, 23.188], [-9.408, 11.536, 23.188], [-10.373, 9.08, 23.188]]}, "structure_relaxed_by_DFT": {"cell_angstrom": [[1.931, 4.913, 0.0], [-12.503, 4.913, 0.0], [0.0, 0.0, 28.688]], "elements": ["Ta", "Ta", "Ta", "Ta", "Ta", "Ta", "N", "N", "Ta", "Ta", "N", "N", "Ta", "Ta", "N", "N", "Ta", "Ta", "Ta", "Ta", "Ta", "Ta", "Ta", "Ta", "N", "N", "Ta", "Ta", "N", "N", "Ta", "Ta", "N", "N", "Ta", "Ta", "Ta", "Ta", "Ta", "Ta", "Ta", "Ta", "N", "N", "Ta", "Ta", "N", "N", "Ta", "Ta", "N", "N", "Ta", "Ta", "Mo", "Mo", "Mo", "Mo", "Mo", "Mo", "Mo", "Mo", "Mo", "Mo", "Mo", "Mo", "Mo", "Mo", "Mo", "Mo", "Mo", "Mo", "Mo", "Mo", "Mo", "Mo", "Mo", "Mo", "Mo", "Mo", "Mo", "Mo", "Mo", "Mo", "Mo", "Mo", "Mo", "Mo", "Mo", "Mo", "Mo", "Mo", "Mo", "Mo"], "positions_angstrom": [[-0.209, 1.63, 5.5], [-5.495, 6.543, 5.5], [-2.83, 2.124, 5.998], [-8.116, 7.037, 5.998], [-5.138, 3.947, 6.497], [-10.424, 8.86, 6.497], [-3.08, 4.065, 6.634], [-10.296, 4.065, 6.634], [-0.985, 4.128, 6.986], [-8.202, 4.128, 6.986], [0.511, 2.659, 7.172], [-6.705, 2.659, 7.172], [-3.323, 6.01, 7.468], [-10.539, 6.01, 7.468], [-1.179, 6.126, 7.834], [-8.396, 6.126, 7.834], [-0.962, 1.324, 8.128], [-6.248, 6.237, 8.128], [-3.303, 3.172, 8.697], [-8.588, 8.086, 8.697], [0.963, 3.393, 9.16], [-6.253, 3.393, 9.16], [-1.378, 5.267, 9.782], [-8.595, 5.267, 9.782], [-1.171, 0.46, 10.05], [-6.457, 5.374, 10.05], [-4.312, 5.478, 10.282], [-11.522, 5.464, 10.323], [-2.833, 3.943, 10.598], [-10.056, 3.939, 10.651], [-1.358, 2.414, 10.98], [-6.65, 7.343, 10.988], [0.766, 2.479, 11.175], [-4.519, 7.413, 11.149], [-4.32, 2.611, 11.365], [-9.605, 7.511, 11.42], [0.602, 4.456, 11.962], [-6.63, 4.484, 11.938], [-2.518, 4.705, 12.549], [-9.743, 4.702, 12.646], [0.542, 1.566, 13.232], [-4.698, 6.503, 13.161], [-2.587, 6.678, 13.304], [-9.823, 6.659, 13.353], [-2.456, 1.735, 13.683], [-7.737, 6.668, 13.824], [0.997, 5.192, 13.987], [-6.11, 5.2, 13.867], [-4.682, 3.677, 14.168], [-10.067, 8.561, 14.185], [-2.63, 3.754, 14.494], [-7.95, 8.558, 14.822], [-0.592, 3.848, 14.419], [-7.67, 3.826, 14.377], [-18.116, 15.215, 16.67], [-15.365, 15.202, 16.53], [-19.179, 12.738, 16.582], [-16.333, 12.68, 16.528], [-13.376, 12.694, 16.419], [-10.253, 12.59, 16.541], [-12.365, 15.21, 16.444], [-11.299, 10.24, 16.295], [-20.921, 15.106, 16.312], [-19.97, 17.521, 16.577], [-19.085, 16.373, 18.734], [-16.188, 16.357, 18.738], [-20.066, 13.948, 18.716], [-17.173, 13.892, 18.732], [-14.284, 13.911, 18.641], [-11.386, 13.934, 18.609], [-15.233, 11.451, 18.65], [-12.332, 11.454, 18.616], [-9.448, 11.46, 18.669], [-10.416, 9.035, 18.646], [-18.119, 15.146, 20.887], [-15.232, 15.146, 20.887], [-19.084, 12.689, 20.887], [-16.197, 12.689, 20.887], [-13.311, 12.689, 20.887], [-10.424, 12.689, 20.887], [-12.345, 15.146, 20.887], [-11.389, 10.233, 20.887], [-21.005, 15.146, 20.887], [-20.04, 17.603, 20.887], [-19.079, 16.374, 23.11], [-16.192, 16.374, 23.11], [-20.044, 13.918, 23.11], [-17.158, 13.918, 23.11], [-14.271, 13.918, 23.11], [-11.384, 13.918, 23.11], [-15.237, 11.461, 23.11], [-12.35, 11.461, 23.11], [-9.463, 11.461, 23.11], [-10.429, 9.005, 23.11]]}, "notes_on_the_results": {"warnings": ["The ceramic's highest atom, from which the height is taken, is one N that stands 0.27 Å higher than the top of the bare face. It needn't have risen alone."]}, "run_times": ["search of a film's placings with PET-MAD (94 atoms): 50 s on 16 vCPUs (AMD EPYC).", "r²SCAN+rVV10 relaxation of a slab, 5 runs (40 to 94 atoms): 46 to 566 s each on 16 vCPUs (AMD EPYC, Intel Xeon)."]}